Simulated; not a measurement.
{"material": "amorphous Ba₂Ga₂O₅ on GaN", "family": "amorphous insulators on GaN and silicon carbide", "design": {"channel": "GaN", "host": "Ga", "guest": "Ba", "share": 0.5, "nitrogen": 0}, "what": "one periodic stack of amorphous Ba₂Ga₂O₅ and GaN(0001), with two interfaces", "formula": "Ba24Ga144H18N120O69", "method": "Quenched from the melt with the learned potential PET-MAD, and partly relaxed in r²SCAN with the channel's inner planes held. The barriers use this stack's line-up, HSE06 edges for the channel, and dielectric-dependent PBE0 edges for the vibrating glass. The channel is two mirrored halves, whose backs are capped with hydrogen and face each other across a gap.", "check_against_measurements": {"summary": "Barriers for holes were compared with 18 photoemission values from three groups, mostly of simple oxides on GaN. A change of insulator within one group's values was 0.63 eV off, against 1.03 eV for predicting no change, but among the metal oxides alone it was hardly better than predicting no change. Barriers for electrons failed the same check (1.6 eV off, no better than no change), and oxynitrides, the interface's own dipole and the other properties are unchecked.", "properties": {"barrier for holes": {"bar": "missed, with an error in a change of 0.63 eV, where 0.5 was allowed and predicting no change gives 1.03", "least_change_taken_as_resolved": "0.65 eV"}}, "failed": {"barrier for electrons": "an error in a change of 1.63 eV, against a bar of 0.50 and 1.60 for predicting no change"}}, "known_limit": "Against 12 measured cases on GaN and SiC, ten of this method's conduction edges were within about 0.8 eV, as often high as low. MgO's was about 3 eV too low, and that of an oxide of Al and Ti 1.5 eV too high. So a change in the barrier for electrons between insulators was no better than predicting none.", "caveats": ["By our own rule, a cell is partly crystallised if its cations' strongest Bragg peak is over half a perfect crystal's. Glassy ones have 0.15 to 0.4 of it, and some lie between.", "The hybrid's gaps of these glasses can miss those of real films by about 2 eV either way. Silica's is 9.9 eV against a measured 8.9 (Afanas'ev and Stesmans, 2000), and MgO's barriers on GaN are 2.3 eV for holes and 0.1 for electrons, against a measured 1.2 and 2.8 (Supardan and colleagues, 2019)."], "against_photoemission": "This very pair wasn't compared. In the check's Ga₂O₃ on GaN, the insulator's conduction edge over the channel's valence edge is 0.38 eV below one group's measured value, and the barrier for holes is within 0.1 eV of one group's measured value. This design may miss by another amount.", "quench_ps": 13.8, "partly_crystallised": false, "strongest_bragg_peak_of_the_cations": 0.219, "barriers_ev": {"electrons": 1.774, "holes": 0.19}, "r2scan_gap_at_one_k_point_ev": 1.325, "largest_force_left_ev_angstrom": 0.437, "structure_from_learned_potential": {"lattice_angstrom": [[9.567, 5.524, 0.0], [-9.567, 5.524, 0.0], [0.0, 0.0, 49.969]], "sites_fractional": [["Ga", 0.0026, 0.5084, 0.563], ["Ga", 0.1672, 0.8332, 0.5484], ["Ga", 0.9944, 0.9997, 0.5627], ["Ga", 0.1649, 0.3383, 0.5641], ["Ga", 0.3319, 0.6688, 0.5641], ["Ga", 0.3263, 0.1657, 0.5621], ["Ga", 0.495, 0.4991, 0.565], ["Ga", 0.6628, 0.8327, 0.5608], ["Ga", 0.4993, 0.001, 0.5608], ["Ga", 0.6594, 0.3321, 0.5602], ["Ga", 0.8284, 0.6607, 0.5619], ["Ga", 0.8327, 0.1696, 0.5614], ["N", 0.1698, 0.6671, 0.547], ["N", 0.3351, 0.0031, 0.5472], ["N", 0.1601, 0.1672, 0.5501], ["N", 0.3311, 0.5021, 0.5498], ["N", 0.497, 0.8336, 0.5491], ["N", 0.4915, 0.3333, 0.5488], ["N", 0.6626, 0.6648, 0.5495], ["N", 0.8309, 0.0003, 0.5485], ["N", 0.6649, 0.1666, 0.5481], ["N", 0.8302, 0.498, 0.5486], ["N", 0.9972, 0.8332, 0.5483], ["N", 0.9993, 0.3379, 0.5497], ["Ga", 0.1673, 0.6617, 0.5081], ["Ga", 0.3381, 0.0049, 0.5079], ["Ga", 0.1657, 0.1675, 0.5105], ["Ga", 0.3335, 0.4998, 0.5108], ["Ga", 0.499, 0.8326, 0.5099], ["Ga", 0.4989, 0.3346, 0.51], ["Ga", 0.6647, 0.6653, 0.5102], ["Ga", 0.8328, 0.0003, 0.5097], ["Ga", 0.6673, 0.1671, 0.5094], ["Ga", 0.8333, 0.4996, 0.5098], ["Ga", 0.9949, 0.8334, 0.5084], ["Ga", 0.0005, 0.3338, 0.5104], ["N", 0.0, 0.5, 0.4967], ["N", 0.1667, 0.8333, 0.4967], ["N", 0.0, 0.0, 0.4967], ["N", 0.1667, 0.3333, 0.4967], ["N", 0.3333, 0.6667, 0.4967], ["N", 0.3333, 0.1667, 0.4967], ["N", 0.5, 0.5, 0.4967], ["N", 0.6667, 0.8333, 0.4967], ["N", 0.5, 0.0, 0.4967], ["N", 0.6667, 0.3333, 0.4967], ["N", 0.8333, 0.6667, 0.4967], ["N", 0.8333, 0.1667, 0.4967], ["Ga", 0.0, 0.5, 0.4575], ["Ga", 0.1667, 0.8333, 0.4575], ["Ga", 0.0, 0.0, 0.4575], ["Ga", 0.1667, 0.3333, 0.4575], ["Ga", 0.3333, 0.6667, 0.4575], ["Ga", 0.3333, 0.1667, 0.4575], ["Ga", 0.5, 0.5, 0.4575], ["Ga", 0.6667, 0.8333, 0.4575], ["Ga", 0.5, 0.0, 0.4575], ["Ga", 0.6667, 0.3333, 0.4575], ["Ga", 0.8333, 0.6667, 0.4575], ["Ga", 0.8333, 0.1667, 0.4575], ["N", 0.1667, 0.6667, 0.4447], ["N", 0.3333, 1.0, 0.4447], ["N", 0.1667, 0.1667, 0.4447], ["N", 0.3333, 0.5, 0.4447], ["N", 0.5, 0.8333, 0.4447], ["N", 0.5, 0.3333, 0.4447], ["N", 0.6667, 0.6667, 0.4447], ["N", 0.8333, 1.0, 0.4447], ["N", 0.6667, 0.1667, 0.4447], ["N", 0.8333, 0.5, 0.4447], ["N", 0.0, 0.8333, 0.4447], ["N", 1.0, 0.3333, 0.4447], ["Ga", 0.1667, 0.6667, 0.4056], ["Ga", 0.3333, 1.0, 0.4056], ["Ga", 0.1667, 0.1667, 0.4056], ["Ga", 0.3333, 0.5, 0.4056], ["Ga", 0.5, 0.8333, 0.4056], ["Ga", 0.5, 0.3333, 0.4056], ["Ga", 0.6667, 0.6667, 0.4056], ["Ga", 0.8333, 1.0, 0.4056], ["Ga", 0.6667, 0.1667, 0.4056], ["Ga", 0.8333, 0.5, 0.4056], ["Ga", 0.0, 0.8333, 0.4056], ["Ga", 1.0, 0.3333, 0.4056], ["N", 0.0, 0.5, 0.3928], ["N", 0.1667, 0.8333, 0.3928], ["N", 0.0, 0.0, 0.3928], ["N", 0.1667, 0.3333, 0.3928], ["N", 0.3333, 0.6667, 0.3928], ["N", 0.3333, 0.1667, 0.3928], ["N", 0.5, 0.5, 0.3928], ["N", 0.6667, 0.8333, 0.3928], ["N", 0.5, 0.0, 0.3928], ["N", 0.6667, 0.3333, 0.3928], ["N", 0.8333, 0.6667, 0.3928], ["N", 0.8333, 0.1667, 0.3928], ["Ga", 0.0, 0.5, 0.3536], ["Ga", 0.1667, 0.8333, 0.3536], ["Ga", 0.0, 0.0, 0.3536], ["Ga", 0.1667, 0.3333, 0.3536], ["Ga", 0.3333, 0.6667, 0.3536], ["Ga", 0.3333, 0.1667, 0.3536], ["Ga", 0.5, 0.5, 0.3536], ["Ga", 0.6667, 0.8333, 0.3536], ["Ga", 0.5, 0.0, 0.3536], ["Ga", 0.6667, 0.3333, 0.3536], ["Ga", 0.8333, 0.6667, 0.3536], ["Ga", 0.8333, 0.1667, 0.3536], ["N", 0.1667, 0.6667, 0.3408], ["N", 0.3333, 1.0, 0.3408], ["N", 0.1667, 0.1667, 0.3408], ["N", 0.3333, 0.5, 0.3408], ["N", 0.5, 0.8333, 0.3408], ["N", 0.5, 0.3333, 0.3408], ["N", 0.6667, 0.6667, 0.3408], ["N", 0.8333, 1.0, 0.3408], ["N", 0.6667, 0.1667, 0.3408], ["N", 0.8333, 0.5, 0.3408], ["N", 0.0, 0.8333, 0.3408], ["N", 1.0, 0.3333, 0.3408], ["H", 0.3333, 1.0, 0.3204], ["H", 0.1667, 0.1667, 0.3204], ["H", 0.3333, 0.5, 0.3204], ["H", 0.5, 0.8333, 0.3204], ["H", 0.6667, 0.6667, 0.3204], ["H", 0.6667, 0.1667, 0.3204], ["H", 0.8333, 0.5, 0.3204], ["H", 0.0, 0.8333, 0.3204], ["H", 1.0, 0.3333, 0.3204], ["Ga", 0.0007, 0.5036, 0.0014], ["Ga", 0.1696, 0.8359, 0.9995], ["Ga", 0.9955, 0.9974, 0.0009], ["Ga", 0.1657, 0.3321, 0.0015], ["Ga", 0.3335, 0.6695, 0.0066], ["Ga", 0.3291, 0.163, 0.9999], ["Ga", 0.5023, 0.5022, 0.9994], ["Ga", 0.6689, 0.8335, 0.9985], ["Ga", 0.4989, 0.0069, 0.9975], ["Ga", 0.6658, 0.3319, 0.0065], ["Ga", 0.8339, 0.6671, 0.9999], ["Ga", 0.8376, 0.1713, 0.9984], ["N", 0.1665, 0.6681, 0.0141], ["N", 0.3343, 0.002, 0.0135], ["N", 0.1659, 0.1664, 0.0136], ["N", 0.3347, 0.5012, 0.0128], ["N", 0.5016, 0.8387, 0.0112], ["N", 0.4973, 0.3319, 0.0123], ["N", 0.6677, 0.6672, 0.0131], ["N", 0.8295, 0.0022, 0.0127], ["N", 0.6688, 0.1663, 0.0127], ["N", 0.8325, 0.5002, 0.0135], ["N", 0.0002, 0.8311, 0.0127], ["N", 0.0014, 0.337, 0.0133], ["Ga", 0.1656, 0.6674, 0.0531], ["Ga", 0.3336, 0.0002, 0.0518], ["Ga", 0.1664, 0.1659, 0.0523], ["Ga", 0.3335, 0.4988, 0.0527], ["Ga", 0.5027, 0.8364, 0.0519], ["Ga", 0.4978, 0.3328, 0.0524], ["Ga", 0.6673, 0.6673, 0.0518], ["Ga", 0.8329, 0.0005, 0.0516], ["Ga", 0.6672, 0.1646, 0.0522], ["Ga", 0.8344, 0.5017, 0.053], ["Ga", 0.0003, 0.8333, 0.0518], ["Ga", 0.9996, 0.333, 0.0521], ["N", 0.0, 0.5, 0.0648], ["N", 0.1667, 0.8333, 0.0648], ["N", 0.0, 0.0, 0.0648], ["N", 0.1667, 0.3333, 0.0648], ["N", 0.3333, 0.6667, 0.0648], ["N", 0.3333, 0.1667, 0.0648], ["N", 0.5, 0.5, 0.0648], ["N", 0.6667, 0.8333, 0.0648], ["N", 0.5, 0.0, 0.0648], ["N", 0.6667, 0.3333, 0.0648], ["N", 0.8333, 0.6667, 0.0648], ["N", 0.8333, 0.1667, 0.0648], ["Ga", 0.0, 0.5, 0.104], ["Ga", 0.1667, 0.8333, 0.104], ["Ga", 0.0, 0.0, 0.104], ["Ga", 0.1667, 0.3333, 0.104], ["Ga", 0.3333, 0.6667, 0.104], ["Ga", 0.3333, 0.1667, 0.104], ["Ga", 0.5, 0.5, 0.104], ["Ga", 0.6667, 0.8333, 0.104], ["Ga", 0.5, 0.0, 0.104], ["Ga", 0.6667, 0.3333, 0.104], ["Ga", 0.8333, 0.6667, 0.104], ["Ga", 0.8333, 0.1667, 0.104], ["N", 0.1667, 0.6667, 0.1168], ["N", 0.3333, 1.0, 0.1168], ["N", 0.1667, 0.1667, 0.1168], ["N", 0.3333, 0.5, 0.1168], ["N", 0.5, 0.8333, 0.1168], ["N", 0.5, 0.3333, 0.1168], ["N", 0.6667, 0.6667, 0.1168], ["N", 0.8333, 1.0, 0.1168], ["N", 0.6667, 0.1667, 0.1168], ["N", 0.8333, 0.5, 0.1168], ["N", 0.0, 0.8333, 0.1168], ["N", 1.0, 0.3333, 0.1168], ["Ga", 0.1667, 0.6667, 0.1559], ["Ga", 0.3333, 1.0, 0.1559], ["Ga", 0.1667, 0.1667, 0.1559], ["Ga", 0.3333, 0.5, 0.1559], ["Ga", 0.5, 0.8333, 0.1559], ["Ga", 0.5, 0.3333, 0.1559], ["Ga", 0.6667, 0.6667, 0.1559], ["Ga", 0.8333, 1.0, 0.1559], ["Ga", 0.6667, 0.1667, 0.1559], ["Ga", 0.8333, 0.5, 0.1559], ["Ga", 0.0, 0.8333, 0.1559], ["Ga", 1.0, 0.3333, 0.1559], ["N", 0.0, 0.5, 0.1687], ["N", 0.1667, 0.8333, 0.1687], ["N", 0.0, 0.0, 0.1687], ["N", 0.1667, 0.3333, 0.1687], ["N", 0.3333, 0.6667, 0.1687], ["N", 0.3333, 0.1667, 0.1687], ["N", 0.5, 0.5, 0.1687], ["N", 0.6667, 0.8333, 0.1687], ["N", 0.5, 0.0, 0.1687], ["N", 0.6667, 0.3333, 0.1687], ["N", 0.8333, 0.6667, 0.1687], ["N", 0.8333, 0.1667, 0.1687], ["Ga", 0.0, 0.5, 0.2079], ["Ga", 0.1667, 0.8333, 0.2079], ["Ga", 0.0, 0.0, 0.2079], ["Ga", 0.1667, 0.3333, 0.2079], ["Ga", 0.3333, 0.6667, 0.2079], ["Ga", 0.3333, 0.1667, 0.2079], ["Ga", 0.5, 0.5, 0.2079], ["Ga", 0.6667, 0.8333, 0.2079], ["Ga", 0.5, 0.0, 0.2079], ["Ga", 0.6667, 0.3333, 0.2079], ["Ga", 0.8333, 0.6667, 0.2079], ["Ga", 0.8333, 0.1667, 0.2079], ["N", 0.1667, 0.6667, 0.2207], ["N", 0.3333, 1.0, 0.2207], ["N", 0.1667, 0.1667, 0.2207], ["N", 0.3333, 0.5, 0.2207], ["N", 0.5, 0.8333, 0.2207], ["N", 0.5, 0.3333, 0.2207], ["N", 0.6667, 0.6667, 0.2207], ["N", 0.8333, 1.0, 0.2207], ["N", 0.6667, 0.1667, 0.2207], ["N", 0.8333, 0.5, 0.2207], ["N", 0.0, 0.8333, 0.2207], ["N", 1.0, 0.3333, 0.2207], ["H", 0.3333, 1.0, 0.2411], ["H", 0.1667, 0.1667, 0.2411], ["H", 0.3333, 0.5, 0.2411], ["H", 0.5, 0.8333, 0.2411], ["H", 0.6667, 0.6667, 0.2411], ["H", 0.6667, 0.1667, 0.2411], ["H", 0.8333, 0.5, 0.2411], ["H", 0.0, 0.8333, 0.2411], ["H", 1.0, 0.3333, 0.2411], ["Ba", 0.2023, 0.0514, 0.6961], ["Ga", 0.9192, 0.2137, 0.7071], ["Ga", 0.2386, 0.9757, 0.7726], ["O", 0.5031, 0.2037, 0.6461], ["Ba", 0.2037, 0.0816, 0.8771], ["O", 0.0871, 0.4267, 0.9177], ["Ga", 0.7548, 0.6217, 0.7153], ["Ba", 0.3432, 0.4323, 0.9209], ["Ba", 0.3154, 0.5395, 0.8445], ["Ga", 0.9354, 0.3912, 0.8953], ["O", 0.9881, 0.0012, 0.965], ["O", 0.579, 0.6013, 0.8562], ["O", 0.3337, 0.5221, 0.6518], ["O", 0.7199, 0.8899, 0.8815], ["O", 0.85, 0.2678, 0.7369], ["O", 0.884, 0.3, 0.678], ["Ga", 0.3285, 0.5157, 0.6145], ["O", 0.3993, 0.3512, 0.8275], ["O", 0.1172, 0.1573, 0.9153], ["O", 0.1992, 0.8291, 0.9644], ["O", 0.0198, 0.5056, 0.8671], ["O", 0.6697, 0.8482, 0.5987], ["O", 0.4784, 0.5004, 0.6016], ["O", 0.7656, 0.029, 0.713], ["Ga", 0.3737, 0.88, 0.7278], ["O", 0.4039, 0.8744, 0.6918], ["Ba", 0.0094, 0.5749, 0.8208], ["O", 0.9266, 0.7497, 0.8282], ["Ga", 0.5184, 0.4071, 0.8567], ["O", 0.221, 0.9049, 0.7375], ["O", 0.4308, 0.3106, 0.8871], ["O", 0.0703, 0.9709, 0.7825], ["O", 0.8179, 0.6376, 0.9631], ["Ga", 0.6625, 0.0055, 0.6124], ["Ba", 0.8824, 0.9107, 0.7463], ["O", 0.923, 0.5856, 0.6602], ["Ba", 0.5959, 0.2249, 0.912], ["O", 0.0218, 0.7376, 0.9148], ["Ga", 0.9343, 0.7583, 0.6658], ["O", 0.3402, 0.0046, 0.9119], ["Ga", 0.0144, 0.3613, 0.9501], ["Ba", 0.5634, 0.2165, 0.8109], ["O", 0.2763, 0.7461, 0.8433], ["Ba", 0.5425, 0.3395, 0.7415], ["O", 0.3293, 0.6717, 0.6006], ["O", 0.615, 0.8556, 0.7581], ["O", 0.9066, 0.786, 0.7013], ["Ba", 0.0101, 0.1638, 0.6336], ["O", 0.8327, 0.4491, 0.9181], ["O", 0.6781, 0.4036, 0.8484], ["Ba", 0.8122, 0.0799, 0.8492], ["Ba", 0.8369, 0.6381, 0.8772], ["Ba", 0.3018, 0.455, 0.7092], ["O", 0.5249, 0.055, 0.7382], ["Ba", 0.1244, 0.8346, 0.6081], ["O", 0.5595, 0.979, 0.8177], ["Ba", 0.2268, 0.6914, 0.661], ["O", 0.7702, 0.1041, 0.7787], ["O", 0.9746, 0.9708, 0.5998], ["O", 0.3007, 0.1449, 0.9628], ["O", 0.3656, 0.1599, 0.7763], ["O", 0.402, 0.2844, 0.7002], ["Ba", 0.6289, 0.8237, 0.6797], ["O", 0.5925, 0.5985, 0.7012], ["Ba", 0.5331, 0.4461, 0.6557], ["Ba", 0.8237, 0.0113, 0.9257], ["O", 0.6716, 0.8138, 0.9626], ["O", 0.1139, 0.88, 0.6553], ["Ga", 0.6671, 0.6558, 0.9491], ["O", 0.454, 0.7201, 0.8002], ["Ga", 0.5876, 0.711, 0.8856], ["O", 0.0427, 0.077, 0.8359], ["O", 0.4018, 0.642, 0.8917], ["O", 0.7655, 0.4605, 0.7078], ["Ga", 0.3748, 0.8298, 0.8137], ["O", 0.5008, 0.0524, 0.9626], ["O", 0.5084, 0.5046, 0.9633], ["O", 0.7812, 0.8754, 0.8056], ["O", 0.0075, 0.5163, 0.9647], ["O", 0.8541, 0.2076, 0.9623], ["O", 0.7836, 0.3895, 0.7864], ["Ga", 0.9384, 0.6057, 0.9397], ["Ga", 0.6892, 0.0592, 0.7439], ["Ga", 0.9164, 0.4754, 0.6896], ["O", 0.023, 0.5621, 0.5973], ["Ga", 0.3233, 0.9905, 0.9477], ["O", 0.7822, 0.6481, 0.7518], ["Ba", 0.8406, 0.3886, 0.6245], ["O", 0.654, 0.6412, 0.9133], ["O", 0.0745, 0.1998, 0.706], ["Ba", 0.2357, 0.7393, 0.8953], ["Ga", 0.1406, 0.1443, 0.9502], ["O", 0.0925, 0.5568, 0.7032], ["O", 0.3279, 0.7052, 0.7416], ["O", 0.8247, 0.1595, 0.5984], ["O", 0.1549, 0.3203, 0.9645], ["Ba", 0.673, 0.6032, 0.8019], ["Ba", 0.5989, 0.1408, 0.6837], ["Ga", 0.4439, 0.6755, 0.7632], ["Ga", 0.806, 0.8101, 0.6117], ["O", 0.6322, 0.3163, 0.5962], ["Ba", 0.0533, 0.6241, 0.7487], ["O", 0.1691, 0.3514, 0.6011], ["Ga", 0.4807, 0.164, 0.6114], ["O", 0.8037, 0.79, 0.648], ["O", 0.5057, 0.0096, 0.5988], ["O", 0.6961, 0.0279, 0.6474], ["O", 0.3094, 0.1136, 0.5973], ["O", 0.2476, 0.8359, 0.7912], ["O", 0.8097, 0.2043, 0.8926], ["Ba", 0.2107, 0.2644, 0.7921], ["O", 0.0567, 0.4032, 0.7863], ["Ga", 0.8787, 0.3036, 0.7741], ["Ga", 0.9685, 0.9199, 0.8152], ["Ga", 0.648, 0.9154, 0.7941], ["O", 0.8342, 0.674, 0.5983], ["O", 0.422, 0.5017, 0.761]]}, "structure_after_r2scan": {"lattice_angstrom": [[9.567, 5.524, 0.0], [-9.567, 5.524, 0.0], [0.0, 0.0, 49.969]], "sites_fractional": [["Ga", 0.0036, 0.5083, 0.563], ["Ga", 0.1682, 0.833, 0.549], ["Ga", 0.9963, 0.0009, 0.5626], ["Ga", 0.1647, 0.3365, 0.5641], ["Ga", 0.3332, 0.6667, 0.564], ["Ga", 0.3284, 0.1658, 0.5621], ["Ga", 0.4956, 0.4978, 0.5646], ["Ga", 0.6639, 0.832, 0.5607], ["Ga", 0.501, 0.0002, 0.5607], ["Ga", 0.6612, 0.3319, 0.5602], ["Ga", 0.8291, 0.6609, 0.5618], ["Ga", 0.8336, 0.1687, 0.5615], ["N", 0.1712, 0.6671, 0.5471], ["N", 0.3365, 0.0026, 0.5473], ["N", 0.1622, 0.1671, 0.5499], ["N", 0.3313, 0.5004, 0.5496], ["N", 0.4979, 0.8325, 0.549], ["N", 0.4933, 0.3327, 0.5487], ["N", 0.6632, 0.6643, 0.5493], ["N", 0.8319, 0.9998, 0.5484], ["N", 0.6659, 0.1661, 0.5479], ["N", 0.8313, 0.4984, 0.5485], ["N", 0.9983, 0.8336, 0.5482], ["N", 0.9998, 0.3374, 0.5497], ["Ga", 0.1675, 0.662, 0.5084], ["Ga", 0.3381, 0.0047, 0.5081], ["Ga", 0.166, 0.1676, 0.5106], ["Ga", 0.3333, 0.4995, 0.5108], ["Ga", 0.4991, 0.8325, 0.51], ["Ga", 0.4991, 0.3345, 0.51], ["Ga", 0.6648, 0.6652, 0.5103], ["Ga", 0.833, 0.0003, 0.5098], ["Ga", 0.6675, 0.1671, 0.5095], ["Ga", 0.8334, 0.4997, 0.5099], ["Ga", 0.9952, 0.8335, 0.5087], ["Ga", 0.0005, 0.3338, 0.5106], ["N", 0.0, 0.5, 0.4967], ["N", 0.1667, 0.8333, 0.4967], ["N", 0.0, 0.0, 0.4967], ["N", 0.1667, 0.3333, 0.4967], ["N", 0.3333, 0.6667, 0.4967], ["N", 0.3333, 0.1667, 0.4967], ["N", 0.5, 0.5, 0.4967], ["N", 0.6667, 0.8333, 0.4967], ["N", 0.5, 0.0, 0.4967], ["N", 0.6667, 0.3333, 0.4967], ["N", 0.8333, 0.6667, 0.4967], ["N", 0.8333, 0.1667, 0.4967], ["Ga", 0.0, 0.5, 0.4575], ["Ga", 0.1667, 0.8333, 0.4575], ["Ga", 0.0, 0.0, 0.4575], ["Ga", 0.1667, 0.3333, 0.4575], ["Ga", 0.3333, 0.6667, 0.4575], ["Ga", 0.3333, 0.1667, 0.4575], ["Ga", 0.5, 0.5, 0.4575], ["Ga", 0.6667, 0.8333, 0.4575], ["Ga", 0.5, 0.0, 0.4575], ["Ga", 0.6667, 0.3333, 0.4575], ["Ga", 0.8333, 0.6667, 0.4575], ["Ga", 0.8333, 0.1667, 0.4575], ["N", 0.1667, 0.6667, 0.4447], ["N", 0.3333, 1.0, 0.4447], ["N", 0.1667, 0.1667, 0.4447], ["N", 0.3333, 0.5, 0.4447], ["N", 0.5, 0.8333, 0.4447], ["N", 0.5, 0.3333, 0.4447], ["N", 0.6667, 0.6667, 0.4447], ["N", 0.8333, 1.0, 0.4447], ["N", 0.6667, 0.1667, 0.4447], ["N", 0.8333, 0.5, 0.4447], ["N", 0.0, 0.8333, 0.4447], ["N", 1.0, 0.3333, 0.4447], ["Ga", 0.1667, 0.6667, 0.4056], ["Ga", 0.3333, 1.0, 0.4056], ["Ga", 0.1667, 0.1667, 0.4056], ["Ga", 0.3333, 0.5, 0.4056], ["Ga", 0.5, 0.8333, 0.4056], ["Ga", 0.5, 0.3333, 0.4056], ["Ga", 0.6667, 0.6667, 0.4056], ["Ga", 0.8333, 1.0, 0.4056], ["Ga", 0.6667, 0.1667, 0.4056], ["Ga", 0.8333, 0.5, 0.4056], ["Ga", 0.0, 0.8333, 0.4056], ["Ga", 1.0, 0.3333, 0.4056], ["N", 0.0, 0.5, 0.3928], ["N", 0.1667, 0.8333, 0.3928], ["N", 0.0, 0.0, 0.3928], ["N", 0.1667, 0.3333, 0.3928], ["N", 0.3333, 0.6667, 0.3928], ["N", 0.3333, 0.1667, 0.3928], ["N", 0.5, 0.5, 0.3928], ["N", 0.6667, 0.8333, 0.3928], ["N", 0.5, 0.0, 0.3928], ["N", 0.6667, 0.3333, 0.3928], ["N", 0.8333, 0.6667, 0.3928], ["N", 0.8333, 0.1667, 0.3928], ["Ga", 0.0, 0.5, 0.3536], ["Ga", 0.1667, 0.8333, 0.3536], ["Ga", 0.0, 0.0, 0.3536], ["Ga", 0.1667, 0.3333, 0.3536], ["Ga", 0.3333, 0.6667, 0.3536], ["Ga", 0.3333, 0.1667, 0.3536], ["Ga", 0.5, 0.5, 0.3536], ["Ga", 0.6667, 0.8333, 0.3536], ["Ga", 0.5, 0.0, 0.3536], ["Ga", 0.6667, 0.3333, 0.3536], ["Ga", 0.8333, 0.6667, 0.3536], ["Ga", 0.8333, 0.1667, 0.3536], ["N", 0.1667, 0.6667, 0.3408], ["N", 0.3333, 1.0, 0.3408], ["N", 0.1667, 0.1667, 0.3408], ["N", 0.3333, 0.5, 0.3408], ["N", 0.5, 0.8333, 0.3408], ["N", 0.5, 0.3333, 0.3408], ["N", 0.6667, 0.6667, 0.3408], ["N", 0.8333, 1.0, 0.3408], ["N", 0.6667, 0.1667, 0.3408], ["N", 0.8333, 0.5, 0.3408], ["N", 0.0, 0.8333, 0.3408], ["N", 1.0, 0.3333, 0.3408], ["H", 0.3333, 1.0, 0.3204], ["H", 0.1667, 0.1667, 0.3204], ["H", 0.3333, 0.5, 0.3204], ["H", 0.5, 0.8333, 0.3204], ["H", 0.6667, 0.6667, 0.3204], ["H", 0.6667, 0.1667, 0.3204], ["H", 0.8333, 0.5, 0.3204], ["H", 0.0, 0.8333, 0.3204], ["H", 1.0, 0.3333, 0.3204], ["Ga", 0.0022, 0.5017, 0.0009], ["Ga", 0.1723, 0.835, 0.999], ["Ga", 0.9959, 0.9951, 0.0007], ["Ga", 0.1672, 0.3305, 0.0012], ["Ga", 0.334, 0.6688, 0.0058], ["Ga", 0.3303, 0.1611, 0.9994], ["Ga", 0.5034, 0.5004, 0.999], ["Ga", 0.6699, 0.8303, 0.9978], ["Ga", 0.5013, 0.0056, 0.9978], ["Ga", 0.6665, 0.3304, 0.0055], ["Ga", 0.836, 0.6652, 0.9993], ["Ga", 0.8393, 0.1703, 0.998], ["N", 0.1671, 0.6669, 0.014], ["N", 0.336, 0.0012, 0.0135], ["N", 0.1671, 0.1646, 0.0134], ["N", 0.3359, 0.5008, 0.0126], ["N", 0.5035, 0.8367, 0.0112], ["N", 0.498, 0.3301, 0.0123], ["N", 0.6699, 0.6654, 0.0129], ["N", 0.8299, 0.0, 0.0124], ["N", 0.6713, 0.1662, 0.0128], ["N", 0.8339, 0.4984, 0.0133], ["N", 0.0021, 0.8295, 0.0125], ["N", 0.0032, 0.3357, 0.0133], ["Ga", 0.1657, 0.6673, 0.0528], ["Ga", 0.3336, 0.0002, 0.0517], ["Ga", 0.1666, 0.1657, 0.052], ["Ga", 0.3336, 0.4988, 0.0523], ["Ga", 0.5028, 0.8361, 0.0516], ["Ga", 0.498, 0.3324, 0.0521], ["Ga", 0.6677, 0.6672, 0.0515], ["Ga", 0.8326, 0.0002, 0.0513], ["Ga", 0.6676, 0.1649, 0.052], ["Ga", 0.8343, 0.5014, 0.0525], ["Ga", 0.0006, 0.8329, 0.0515], ["Ga", 0.9998, 0.333, 0.0519], ["N", 0.0, 0.5, 0.0648], ["N", 0.1667, 0.8333, 0.0648], ["N", 0.0, 0.0, 0.0648], ["N", 0.1667, 0.3333, 0.0648], ["N", 0.3333, 0.6667, 0.0648], ["N", 0.3333, 0.1667, 0.0648], ["N", 0.5, 0.5, 0.0648], ["N", 0.6667, 0.8333, 0.0648], ["N", 0.5, 0.0, 0.0648], ["N", 0.6667, 0.3333, 0.0648], ["N", 0.8333, 0.6667, 0.0648], ["N", 0.8333, 0.1667, 0.0648], ["Ga", 0.0, 0.5, 0.104], ["Ga", 0.1667, 0.8333, 0.104], ["Ga", 0.0, 0.0, 0.104], ["Ga", 0.1667, 0.3333, 0.104], ["Ga", 0.3333, 0.6667, 0.104], ["Ga", 0.3333, 0.1667, 0.104], ["Ga", 0.5, 0.5, 0.104], ["Ga", 0.6667, 0.8333, 0.104], ["Ga", 0.5, 0.0, 0.104], ["Ga", 0.6667, 0.3333, 0.104], ["Ga", 0.8333, 0.6667, 0.104], ["Ga", 0.8333, 0.1667, 0.104], ["N", 0.1667, 0.6667, 0.1168], ["N", 0.3333, 1.0, 0.1168], ["N", 0.1667, 0.1667, 0.1168], ["N", 0.3333, 0.5, 0.1168], ["N", 0.5, 0.8333, 0.1168], ["N", 0.5, 0.3333, 0.1168], ["N", 0.6667, 0.6667, 0.1168], ["N", 0.8333, 1.0, 0.1168], ["N", 0.6667, 0.1667, 0.1168], ["N", 0.8333, 0.5, 0.1168], ["N", 0.0, 0.8333, 0.1168], ["N", 1.0, 0.3333, 0.1168], ["Ga", 0.1667, 0.6667, 0.1559], ["Ga", 0.3333, 1.0, 0.1559], ["Ga", 0.1667, 0.1667, 0.1559], ["Ga", 0.3333, 0.5, 0.1559], ["Ga", 0.5, 0.8333, 0.1559], ["Ga", 0.5, 0.3333, 0.1559], ["Ga", 0.6667, 0.6667, 0.1559], ["Ga", 0.8333, 1.0, 0.1559], ["Ga", 0.6667, 0.1667, 0.1559], ["Ga", 0.8333, 0.5, 0.1559], ["Ga", 0.0, 0.8333, 0.1559], ["Ga", 1.0, 0.3333, 0.1559], ["N", 0.0, 0.5, 0.1687], ["N", 0.1667, 0.8333, 0.1687], ["N", 0.0, 0.0, 0.1687], ["N", 0.1667, 0.3333, 0.1687], ["N", 0.3333, 0.6667, 0.1687], ["N", 0.3333, 0.1667, 0.1687], ["N", 0.5, 0.5, 0.1687], ["N", 0.6667, 0.8333, 0.1687], ["N", 0.5, 0.0, 0.1687], ["N", 0.6667, 0.3333, 0.1687], ["N", 0.8333, 0.6667, 0.1687], ["N", 0.8333, 0.1667, 0.1687], ["Ga", 0.0, 0.5, 0.2079], ["Ga", 0.1667, 0.8333, 0.2079], ["Ga", 0.0, 0.0, 0.2079], ["Ga", 0.1667, 0.3333, 0.2079], ["Ga", 0.3333, 0.6667, 0.2079], ["Ga", 0.3333, 0.1667, 0.2079], ["Ga", 0.5, 0.5, 0.2079], ["Ga", 0.6667, 0.8333, 0.2079], ["Ga", 0.5, 0.0, 0.2079], ["Ga", 0.6667, 0.3333, 0.2079], ["Ga", 0.8333, 0.6667, 0.2079], ["Ga", 0.8333, 0.1667, 0.2079], ["N", 0.1667, 0.6667, 0.2207], ["N", 0.3333, 1.0, 0.2207], ["N", 0.1667, 0.1667, 0.2207], ["N", 0.3333, 0.5, 0.2207], ["N", 0.5, 0.8333, 0.2207], ["N", 0.5, 0.3333, 0.2207], ["N", 0.6667, 0.6667, 0.2207], ["N", 0.8333, 1.0, 0.2207], ["N", 0.6667, 0.1667, 0.2207], ["N", 0.8333, 0.5, 0.2207], ["N", 0.0, 0.8333, 0.2207], ["N", 1.0, 0.3333, 0.2207], ["H", 0.3333, 1.0, 0.2411], ["H", 0.1667, 0.1667, 0.2411], ["H", 0.3333, 0.5, 0.2411], ["H", 0.5, 0.8333, 0.2411], ["H", 0.6667, 0.6667, 0.2411], ["H", 0.6667, 0.1667, 0.2411], ["H", 0.8333, 0.5, 0.2411], ["H", 0.0, 0.8333, 0.2411], ["H", 1.0, 0.3333, 0.2411], ["Ba", 0.2037, 0.0409, 0.6962], ["Ga", 0.9338, 0.2203, 0.7079], ["Ga", 0.2533, 0.9572, 0.7724], ["O", 0.5127, 0.1997, 0.6459], ["Ba", 0.1848, 0.0429, 0.8807], ["O", 0.0966, 0.426, 0.9174], ["Ga", 0.7536, 0.6159, 0.7154], ["Ba", 0.3454, 0.419, 0.9194], ["Ba", 0.3324, 0.5217, 0.8436], ["Ga", 0.9435, 0.3839, 0.8948], ["O", 0.9867, 0.9942, 0.965], ["O", 0.5955, 0.5828, 0.8559], ["O", 0.3296, 0.5071, 0.6513], ["O", 0.7414, 0.8738, 0.8805], ["O", 0.9231, 0.3088, 0.7387], ["O", 0.8852, 0.2977, 0.6784], ["Ga", 0.3274, 0.5069, 0.6143], ["O", 0.4503, 0.3609, 0.8211], ["O", 0.1097, 0.1474, 0.9158], ["O", 0.2102, 0.828, 0.9643], ["O", 0.0224, 0.5064, 0.8676], ["O", 0.6722, 0.8482, 0.5984], ["O", 0.4779, 0.4947, 0.601], ["O", 0.7776, 0.039, 0.7144], ["Ga", 0.3693, 0.8575, 0.7267], ["O", 0.4131, 0.8602, 0.6911], ["Ba", 0.0416, 0.5717, 0.8193], ["O", 0.9309, 0.7255, 0.8267], ["Ga", 0.5205, 0.385, 0.8554], ["O", 0.221, 0.8856, 0.7371], ["O", 0.3927, 0.2926, 0.8817], ["O", 0.0843, 0.9514, 0.7822], ["O", 0.8228, 0.6337, 0.9626], ["Ga", 0.666, 0.0048, 0.6128], ["Ba", 0.898, 0.9091, 0.7472], ["O", 0.8924, 0.571, 0.6597], ["Ba", 0.6022, 0.2225, 0.9045], ["O", 0.0283, 0.733, 0.914], ["Ga", 0.9324, 0.7531, 0.666], ["O", 0.3529, 0.9961, 0.9116], ["Ga", 0.0191, 0.3588, 0.9495], ["Ba", 0.5893, 0.2087, 0.8095], ["O", 0.2948, 0.7283, 0.8439], ["Ba", 0.5403, 0.3311, 0.7416], ["O", 0.3301, 0.665, 0.6005], ["O", 0.622, 0.8396, 0.7574], ["O", 0.903, 0.783, 0.7012], ["Ba", 0.0104, 0.1644, 0.6367], ["O", 0.8395, 0.4392, 0.9181], ["O", 0.6625, 0.3456, 0.8572], ["Ba", 0.8357, 0.0702, 0.8483], ["Ba", 0.8459, 0.6176, 0.8756], ["Ba", 0.3028, 0.4482, 0.708], ["O", 0.5208, 0.035, 0.7371], ["Ba", 0.1239, 0.8352, 0.6088], ["O", 0.5777, 0.9672, 0.8187], ["Ba", 0.2375, 0.6894, 0.6591], ["O", 0.767, 0.0946, 0.777], ["O", 0.9802, 0.9762, 0.5996], ["O", 0.3005, 0.1386, 0.9623], ["O", 0.381, 0.1406, 0.7763], ["O", 0.4059, 0.2733, 0.6998], ["Ba", 0.6446, 0.826, 0.6812], ["O", 0.5937, 0.5899, 0.6999], ["Ba", 0.5361, 0.4389, 0.6554], ["Ba", 0.8195, 0.0049, 0.9252], ["O", 0.6694, 0.8039, 0.9619], ["O", 0.1161, 0.8632, 0.6564], ["Ga", 0.6688, 0.6467, 0.9485], ["O", 0.4711, 0.7086, 0.7998], ["Ga", 0.6027, 0.6963, 0.8848], ["O", 0.0612, 0.0545, 0.8362], ["O", 0.4171, 0.6325, 0.8902], ["O", 0.7728, 0.4569, 0.7103], ["Ga", 0.3942, 0.8188, 0.8148], ["O", 0.5087, 0.0521, 0.963], ["O", 0.5107, 0.4971, 0.9631], ["O", 0.8037, 0.8742, 0.8034], ["O", 0.0139, 0.5143, 0.9643], ["O", 0.8601, 0.205, 0.9621], ["O", 0.8159, 0.391, 0.7862], ["Ga", 0.9419, 0.6001, 0.9387], ["Ga", 0.6757, 0.0267, 0.7445], ["Ga", 0.9144, 0.4732, 0.6886], ["O", 0.0239, 0.5643, 0.5972], ["Ga", 0.3351, 0.9897, 0.9473], ["O", 0.7877, 0.6461, 0.7514], ["Ba", 0.8436, 0.3846, 0.6245], ["O", 0.6576, 0.6194, 0.913], ["O", 0.078, 0.1928, 0.6994], ["Ba", 0.2444, 0.7221, 0.8954], ["Ga", 0.1389, 0.1385, 0.9504], ["O", 0.0946, 0.5697, 0.6998], ["O", 0.3301, 0.6864, 0.741], ["O", 0.8255, 0.1588, 0.5983], ["O", 0.158, 0.3165, 0.9643], ["Ba", 0.6801, 0.594, 0.8003], ["Ba", 0.6021, 0.1333, 0.6842], ["Ga", 0.4477, 0.66, 0.7627], ["Ga", 0.8125, 0.8172, 0.6116], ["O", 0.6361, 0.3163, 0.596], ["Ba", 0.0282, 0.6018, 0.7461], ["O", 0.1659, 0.3458, 0.601], ["Ga", 0.4858, 0.1631, 0.6112], ["O", 0.8192, 0.8071, 0.6478], ["O", 0.5095, 0.0084, 0.5986], ["O", 0.7019, 0.0245, 0.6476], ["O", 0.3147, 0.1141, 0.5972], ["O", 0.2669, 0.8237, 0.7922], ["O", 0.8241, 0.1965, 0.8913], ["Ba", 0.2261, 0.2411, 0.794], ["O", 0.0587, 0.3506, 0.7968], ["Ga", 0.9035, 0.292, 0.776], ["Ga", 0.9828, 0.9002, 0.8147], ["Ga", 0.6606, 0.9028, 0.794], ["O", 0.8367, 0.679, 0.598], ["O", 0.4259, 0.487, 0.7594]]}, "definitions": "The barrier for holes is the channel's valence edge less the insulator's, and that for electrons is the insulator's conduction edge less the channel's. By our own rule, the glass's valence edge passes over one filled level for every 20 anions, which in oxides usually puts it 0.2 to 0.7 eV under the highest, and with nitrogen can put it further. Its conduction edge passes over up to as many empty levels that are spread over fewer than ten atoms.", "run_times": ["r²SCAN and HSE06 on the channel's crystal (4 atoms): 11 s on 16 vCPUs (Intel Xeon).", "melt, quench and vibrations of the glass with PET-MAD, 6 runs (108 atoms): 1,733 to 1,853 s each on 4 vCPUs (AMD EPYC).", "r²SCAN relaxation of the glass in the DFT code, 6 runs (108 atoms): 305 to 753 s each on 16 vCPUs (AMD EPYC, Intel Xeon).", "levels of the glass in the DFT code, once with HSE06 and twice with dielectric-dependent PBE0, 6 runs (108 atoms): 420 to 962 s each on 16 vCPUs (AMD EPYC, Intel Xeon).", "melt and quench of the insulator on the channel with PET-MAD, 10 runs (285 atoms): 1,143 to 1,319 s each on 16 vCPUs (AMD EPYC).", "r²SCAN relaxation of the stack in the DFT code, 10 runs (375 atoms): 440 to 1,675 s each on 16 vCPUs (Intel Xeon)."]}